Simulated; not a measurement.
{"formula": "Ce2TaS6", "space_group": "P2_1/c", "property": "magnetic ground state among collinear orders", "method": {"name": "r²SCAN", "program": "dft", "known_error": "On compounds of Ce, Yb and the actinides in our tests, it told rightly whether a magnet has a net moment or is an antiferromagnet in 29 of 41, and gave moments to 30 of 43 that have no magnetic order. Its competing phases and elements may have used any of our builds. Put on one zero, their energies agreed within 0.13 meV per atom in nine of ten, but about one magnetic run in fifty ended in another state."}, "notes": ["The moments are spins alone, and a site's is that within a sphere whose radius is about 0.4 of its atom's shortest bond.", "A label such as S1 counts that element's sites, in the structure's order.", "The values with spin–orbit coupling rest on a further run, with no atom moved and the spins started along c. All the others leave it out.", "The polarisation is averaged over about 0.1 eV.", "r²SCAN leaves the 4f electron of trivalent Ce at the Fermi level, which can make an insulator a metal. A partly filled 4f shell has several states in r²SCAN, and a calculation can end in one that is up to 0.1 eV per atom above the lowest.", "r²SCAN can give a metal moments that are too large, or that the real one lacks, and can choose the wrong order.", "The moment on Ce is the spin alone, without the orbital moment, which opposes the spin and is usually larger."], "caution": "Some of these results are doubtful; see the notes after them.", "structure": {"cell": {"a": 6.257, "b": 7.313, "c": 10.683, "beta": 124.31}, "sites": [["Ce", "4e", 0.2841, 0.1141, 0.7491], ["Ta", "2a", 0, 0, 0], ["S", "4e", 0.1399, 0.0335, 0.2617], ["S", "4e", 0.211, 0.7006, 0.0587], ["S", "4e", 0.3843, 0.1652, 0.0576]], "relaxed_in": "r²SCAN", "starting_structure": "a calculated one from the Alexandria database"}, "values": {"magnetic_order": "ferromagnetic", "kind_of_order_is_decided_in_this_method": false, "net_moment_μB_per_formula_unit": 1.0, "magnetisation_T": 0.058, "site_moments_μB": {"Ce": 0.58, "S1": -0.03, "S2": -0.04, "S3": -0.03}, "spin_polarisation_at_fermi_level_percent": 100, "whole_band_gap_of_the_insulating_spin_eV": 0.74, "with_spin_orbit": {"sizes_of_spin_moments_μB": {"Ce": 0.56}, "net_spin_moment_μB_per_formula_unit": 0.97}, "without_it_on_the_same_k_points": {"sizes_of_spin_moments_μB": {"Ce": 0.58}, "net_spin_moment_μB_per_formula_unit": 1.0}, "list_of_orders": [{"order": "parallel spins", "energy_meV_per_magnetic_atom": 0}, {"order": "spins opposed in none of the Ce–Ce pairs at 4.54 Å, half at 4.74 Å, all at 5.11 Å, all at 5.70 Å and none at 5.83 Å", "energy_meV_per_magnetic_atom": 1.2}, {"order": "spins opposed in half of the Ce–Ce pairs at 4.54 Å, half at 4.74 Å, half at 5.11 Å, half at 5.70 Å and half at 5.83 Å", "energy_meV_per_magnetic_atom": 4.4}, {"order": "spins opposed in half of the Ce–Ce pairs at 4.54 Å, all at 4.74 Å, half at 5.11 Å, half at 5.70 Å and half at 5.83 Å", "energy_meV_per_magnetic_atom": 4.9}, {"order": "spins opposed in all of the Ce–Ce pairs at 4.54 Å, none at 4.74 Å, all at 5.11 Å, all at 5.70 Å and all at 5.83 Å", "energy_meV_per_magnetic_atom": 7.8}]}, "ground_state": {"method": "r²SCAN", "program": "dft", "energy_above_hull_meV_per_atom": 7}, "notes_on_the_results": {"notes": ["By their coarse meshes of k-points, the list's energies can be several meV off.", "The magnetic order is undecided, since the lowest states are too close to rank with confidence. One of them has opposed spins and no net moment, and the values are for another. The pairs that S bridges at over 140° are Ce–S–Ce at 5.70 Å (147°) and 5.83 Å (152°).", "This is the lowest state found from 14 collinear starts. The list's distances and energies, per Ce, are from rougher runs with fewer k-points, on the structure relaxed from parallel spins. With the full k-points, and relaxed only where that promised a gain, the best other state lies 1.2 meV per Ce higher. The list leaves out further states, from +7.8 up.", "It is a half-metal, with its gap in the minority spin."]}}